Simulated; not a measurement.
{"formula": "InAs", "space_group": "F-43m", "property": "a dopant's or impurity's charge states, levels and formation energy", "of": {"defect": "C on As's site"}, "series": ["Guests on As's site in InAs (F-43m)", "C on As's site in different crystals"], "results": {"r²SCAN+rVV10": {"method": {"name": "r²SCAN+rVV10 supercell at one k-point, searched from several starting structures in PBEsol, corrected for its size, and set against HSE06's band edges, with the energies of the states that are stable or nearly so from a larger supercell of 128 atoms at four k-points", "program": "VASP 6.6.1 for the supercells and the alignment of the band edges, and our DFT code for the host's permittivities, gap in HSE06 and competing phases, with our own scripts for the search, the relaxations and the size correction", "known_error": "As it's run here, 23 levels of single acceptors were 0.20 eV from measured ones on average, or 48% of their mean depth, and mostly too deep. It gave no value for 1 more, which may be the harder ones. For impurities of all sorts it missed our pass mark in Ge, since it lacked over a fifth of the levels and it often mistook the change from one guest to another: 29 levels were 24% of the gap off on average, and mostly too high. The tests of the method as it's run here weren't blind: the calculation, and our rules for which values count, were refined after results on those cases had been seen, though nothing was fitted to them. With earlier builds and no larger supercell, a blind test missed our pass mark on 15 acceptors, whose depths were 0.20 eV from measured ones on average (75% of the mean depth), and mostly too large. Formation energies were checked only for 8 interstitial 3d metals in Si, and were 0.43 eV (16%) from measured ones on average, and mostly too low.", "formation_energies": "They are VASP's, all raised by 0.03 eV, which is our DFT code's difference from it on single points at a charge of −1, each with its own elements. That is because VASP's PAW files here are lighter."}, "values": {"host_band_gap_in_HSE06_eV": 0.43, "stable_charges": [0, -1], "transition_levels": [{"charges": "0/-1", "rests_on": "a hydrogen-like model with r²SCAN's band mass", "above_valence_band_eV": 0.02, "below_conduction_band_eV": 0.4, "kind": "shallow acceptor"}], "formation_energy_with_fermi_level_at_valence_band_top_eV": {"0": 2.9, "-1": 2.93}, "formation_energy_with_fermi_level_in_mid_gap_eV": 2.71, "growth_for_these_energies": {"favours_the_defect": "most", "chemical_potentials_from_elements_at_0_K_eV": {"C": 0.0, "As": -0.72}, "in_equilibrium_with": ["elemental C", "elemental In"]}}, "bader_charges": {"method": "Bader's partition of r²SCAN+rVV10's density in our DFT code, on VASP's structures and spins, in units of e. They are usually much smaller than formal charges.", "by_the_cell's_charge": {"−1": {"guest": -1.35, "atom_that_it_replaces": -0.84, "nearest_neighbours": [{"element": "In", "count": 4, "mean_charge": 0.95, "in_the_perfect_crystal": 0.84}]}}}, "second_code": {"method": "Our DFT code repeated the stable states in r²SCAN+rVV10 as single points on VASP's structures and spins, with its own PAW files and its own energies of the elements. It then searched each for a lower electronic state, with the spin free and the atoms held. The structures, the band edges, any change in a larger supercell and any hydrogen-like estimate are taken from the first calculation, so those aren't checked.", "formation_energy_from_the_elements_in_mid_gap": {"VASP_eV": 3.41, "dft_eV": 3.44, "difference_as_percent": 0.8}, "search_by_charge": {"−1": "It found no state more than 0.05 eV lower."}}}, "HSE06": {"method": {"name": "HSE06 supercell at one k-point, with the atoms relaxed from where r²SCAN+rVV10 left them after a search in PBEsol, and corrected for its size, with r²SCAN+rVV10's changes of energy in a larger supercell of 128 atoms at four k-points", "program": "Our DFT code, after the semilocal runs in VASP 6.6.1, with our own scripts for the search, the relaxations and the size correction", "known_error": "As it's run here, 22 levels of single acceptors were 0.12 eV from measured ones on average, or 29% of their mean depth. It gave no value for 2 more, which may be the harder ones. For impurities of all sorts it missed our pass mark in Ge, since it lacked over a fifth of the levels and it often mistook the change from one guest to another: 30 levels were 24% of the gap off on average, and mostly too high. The tests of the method as it's run here weren't blind: the calculation, and our rules for which values count, were refined after results on those cases had been seen, though nothing was fitted to them."}, "values": {"host_band_gap_eV": 0.43, "stable_charges": [0, -1], "transition_levels": [{"charges": "0/-1", "rests_on": "a hydrogen-like model with r²SCAN's band mass", "above_valence_band_eV": 0.02, "below_conduction_band_eV": 0.4, "kind": "shallow acceptor"}]}}, "DD-RSH-CAM": {"method": {"name": "DD-RSH-CAM supercell at one k-point, with the atoms relaxed from where r²SCAN+rVV10 left them after a search in PBEsol, and corrected for its size, with r²SCAN+rVV10's changes of energy in a larger supercell of 128 atoms at four k-points", "program": "Our DFT code, after the semilocal runs in VASP 6.6.1, with our own scripts for the search, the relaxations and the size correction", "known_error": "As it's run here, 20 levels of single acceptors were 0.53 eV from measured ones on average, or 122% of their mean depth, and mostly too deep. We count that as a miss. It gave no value for 4 more, which may be the harder ones. For impurities of all sorts it missed our pass mark in Ge, since it lacked over a fifth of the levels and it often mistook the change from one guest to another: 30 levels were 23% of the gap off on average, and mostly too high. The tests of the method as it's run here weren't blind: the calculation, and our rules for which values count, were refined after results on those cases had been seen, though nothing was fitted to them."}, "values": {"host_band_gap_eV": 0.53, "stable_charges": [0, -1], "transition_levels": [{"charges": "0/-1", "rests_on": "a hydrogen-like model with r²SCAN's band mass", "above_valence_band_eV": 0.02, "below_conduction_band_eV": 0.51, "kind": "shallow acceptor"}]}}}, "agreement": "The functionals r²SCAN+rVV10, HSE06 and DD-RSH-CAM agree that this defect can turn negative (an acceptor level), and that it is stable at a charge of 0 and −1. A level counts here however deep it is, and needn't dope the crystal. The one level that can be compared is (0/−1): r²SCAN+rVV10, HSE06 and DD-RSH-CAM make it shallow by the same hydrogen-like model, and differ by 1% of the gap. These results aren't independent: the hybrids start from r²SCAN+rVV10's structures and spins, or from each other's, and try no other charge, and r²SCAN+rVV10 takes HSE06's band edges.", "formation_energy_from_the_elements_in_mid_gap": {"about": "The guest comes from its element at 0 K, and any atom that it replaces returns to its own, so no compound limits their chemical potentials. The Fermi level is in the middle of HSE06's gap, and each method has its own lowest charge there. The elements have r²SCAN's structures and magnetic orders in each method, but for weak moments and moves worth under 0.05 eV, and any change that r²SCAN found in a larger supercell is added in each. Unless it's noted otherwise, the r²SCAN and rev-vdW-DF2 values are VASP's, shifted by our DFT code's difference from it on single points in r²SCAN. The HSE06 value comes from the same code and supercells as its levels, with no dispersion forces. The rev-vdW-DF2 value comes from single points in VASP on r²SCAN's structures and spins, at each charge within 0.5 eV of the lowest in r²SCAN. HSE06's and rev-vdW-DF2's formation energies haven't been checked against measurements.", "r²SCAN+rVV10": {"program": "VASP, shifted towards our DFT code", "charge": -1, "energy_eV": 3.44}, "HSE06": {"program": "our DFT code", "charge": -1, "energy_eV": 3.62, "by_charge_with_fermi_level_at_valence_band_top_eV": {"−1": 3.84}}, "rev-vdW-DF2": {"program": "VASP, shifted towards our DFT code", "charge": -1, "energy_eV": 3.0}, "agreement": {"on_the_sign": "they agree", "spread_eV": 0.62, "spread_as_percent_of_the_mean_size": 18}}, "explaining_quantities": {"about": "These are for the first supercell, and the charges that came out stable, except those whose energy is only an estimate. Each functional relaxes from the last one's structure, and stops once it's predicted to gain under 8 meV more (16 in r²SCAN, after its first step), so distances may be a few hundredths of an Å off its own minimum, or still the last one's. One k-point can split bonds that should be equal, by as much as 6% for a soft centre in a narrow gap, and so a splitting of that size doesn't show a real distortion. A guest's move off its site may be false too. Orbitals are Kohn–Sham ones at the supercell's one k-point, which misses the band edges, and count from that functional's own valence-band top with no correction for the cell's charge, so they aren't transition levels. The nearest atoms needn't all be bonded.", "host_band_edges_on_r²SCAN+rVV10's_structure_with_the_mean_potentials_aligned": {"r²SCAN+rVV10": {"valence_band_top_eV": 0.0, "conduction_band_bottom_eV": 0.13}, "HSE06": {"valence_band_top_eV": -0.16, "conduction_band_bottom_eV": 0.26}}, "host_static_permittivity_in_HSE06_principal_values": [14.7, 14.7, 14.7], "r²SCAN+rVV10": {"moments_and_shares": "within VASP's atomic spheres", "nearest_atoms_of_the_replaced_atom_Å": {"In": [2.63, 2.63, 2.64, 2.64]}, "by_charge": {"-1": {"no_atom_moved_in_this_functional": true, "nearest_atoms_Å": {"In": [2.25, 2.25, 2.25, 2.26]}, "guest_off_its_site_Å": 0.01, "largest_move_of_a_host_atom_Å": 0.39, "the_cell's_moment_μB": 0, "highest_filled_orbital": {"eV": -0.04, "percent_on_the_guest": 2}, "lowest_empty_orbital": {"eV": 1.43, "percent_on_the_guest": 7}}}}, "HSE06": {"moments_and_shares": "Hirshfeld's and Voronoi's, in our DFT code", "nearest_atoms_of_the_replaced_atom_Å": {"In": [2.63, 2.63, 2.64, 2.64]}, "by_charge": {"-1": {"nearest_atoms_Å": {"In": [2.25, 2.25, 2.25, 2.25]}, "guest_off_its_site_Å": 0.01, "largest_move_of_a_host_atom_Å": 0.39, "the_cell's_moment_μB": 0, "highest_filled_orbital": {"eV": -0.1, "percent_on_the_guest": 2}, "lowest_empty_orbital": {"eV": 1.84, "percent_on_the_guest": 7}}}}, "DD-RSH-CAM": {"moments_and_shares": "Hirshfeld's and Voronoi's, in our DFT code", "nearest_atoms_of_the_replaced_atom_Å": {"In": [2.63, 2.63, 2.64, 2.64]}, "by_charge": {"-1": {"nearest_atoms_Å": {"In": [2.24, 2.24, 2.25, 2.25]}, "guest_off_its_site_Å": 0.01, "largest_move_of_a_host_atom_Å": 0.39, "the_cell's_moment_μB": 0, "highest_filled_orbital": {"eV": -0.09, "percent_on_the_guest": 2}, "lowest_empty_orbital": {"eV": 1.9, "percent_on_the_guest": 7}}}}}, "structure": {"host": {"relaxed_in": "r²SCAN+rVV10", "relaxed_by": "our DFT code", "cell": {"a": 6.082}, "sites": [["In", "4a", 0, 0, 0], ["As", "4c", 0.25, 0.25, 0.25]], "starting_structure": "a measured one from the Crystallography Open Database"}, "defect_in_r²SCAN+rVV10": {"supercell_vectors_Å": [[9.123, 0.0, -9.123], [0.0, 9.123, -9.123], [9.123, 9.123, 0.0]], "the_16_nearest_atoms_from_the_guest_by_charge_Å": {"-1": [["In", 1.31, 1.29, -1.31], ["In", -1.31, 1.28, 1.3], ["In", -1.29, -1.31, -1.29], ["In", 1.29, -1.32, 1.29], ["As", 2.98, -0.06, 2.98], ["As", -0.05, 2.98, 2.98], ["As", 2.99, 2.97, -0.06], ["As", 0.05, 2.98, -2.99], ["As", -2.99, 2.98, 0.04], ["As", -2.99, -0.06, -2.99], ["As", 2.99, 0.02, -3.0], ["As", -3.0, 0.02, 2.99], ["As", 0.03, -3.0, 2.99], ["As", 2.99, -3.0, 0.02], ["As", -2.99, -3.0, -0.03], ["As", -0.03, -3.0, -2.99]]}}}, "notes": {"on all the methods": ["Charges from +1 to −1 were calculated, in a supercell of 54 atoms whose images lie 12.9 Å apart. There, at one mean-value k-point, away from Γ, VASP relaxed 16 defect structures with PBEsol, and then, with r²SCAN+rVV10, the best at each charge that the defect held. A relaxation stops, often at its first step in the second functional, once it is predicted to gain under 4 meV more in the first or 8 meV in the second (16 after its first step), and that gain is counted. One that runs out of steps may have up to 50 meV left. The size correction (after Kumagai and Oba) uses a static permittivity of 14.7, from our DFT code's perturbation theory with HSE06. Of the structures in PBEsol, 4 began from random distortions, at a charge of −1. Where PBEsol left other forms near the best there, the lowest few were relaxed in r²SCAN+rVV10 too. Last, one in PBEsol began from the best structure of a nearby charge. That stage found no clearly lower state that is counted.", "At a charge of −1, it has 4 In at 2.25 Å, where As had 4 In at 2.63 Å.", "Only the nearest neighbours are listed, so longer bonds may be left out.", "Every value leaves out spin–orbit coupling, which in r²SCAN+rVV10 narrows the host's gap by 0.11 eV (80%).", "The host was relaxed with its symmetry kept. On a coarser k-mesh that both codes took, VASP's gap with the supercell's PAW files differs from our DFT code's in HSE06 by −0.006 eV (−1.5%), and in DD-RSH-CAM by −0.042 eV (−7.8%). The conduction-band bottom is set by our DFT code's gap, so depths below it from VASP's cells would change by as much against VASP's own.", "DD-RSH-CAM's share of exact exchange comes from the electronic permittivity in HSE06, since r²SCAN nearly closes the gap, and wasn't made self-consistent. Fitted to the screening in the random-phase approximation on r²SCAN's bands, its inverse range is 1.17 Å⁻¹.", "Spin–orbit coupling closes the host's gap in r²SCAN, or nearly does, and may invert its bands, so that gap's change may understate how far the edges move.", "The search can still miss a lower structure. In 91 settled defects of a random sample, twelve further random starting structures at each charge that they held lowered the least energy at some Fermi level by over 0.1 eV in 11, in r²SCAN's first supercell. The median of those falls was 0.4 eV (17% of the gap), and the largest 1.9 eV. Counting unstable charges too, 27 of 424 states fell by over 0.1 eV. This record's values include no such further random structures.", "To scale any error here, 0.1 eV is 23% of this crystal's gap in HSE06. The tests and other runs of ours that the methods' notes cite mostly used earlier builds of the programs."], "on r²SCAN+rVV10": ["Aligned by the mean electrostatic potential, HSE06's valence-band top lies 0.16 eV below r²SCAN+rVV10's, and its conduction-band bottom 0.14 eV above r²SCAN+rVV10's, whose gap is 0.13 eV with the supercell's settings. Unless it is said below, a deep level stays put while those edges move, so its depth changes by that edge's shift.", "With r²SCAN+rVV10, VASP also relaxed the states that are stable or nearly so in a larger supercell, of 128 atoms whose images lie 17.2 Å apart, and corrected them likewise. That changed their energies by −0.11 eV at −1. In that cell they and the perfect crystal were last relaxed with four k-points in place of one, which by itself changed their energies by up to 0.01 eV. The results include those changes, while the structures are the first cell's. Any other charge takes the change of the nearest one that was repeated. Counting from the valence-band top, the first cell alone gave (0/−1) shallow, about 0.023 eV from the valence-band top by a hydrogen-like model. A still larger cell might move the formation energy by up to as much again, either way.", "The level (0/−1) is shallow: no deeper state of its hole was found by a search that began in PBEsol, and a hydrogen-like model with a calculated band mass of 0.37 free-electron masses binds it by roughly 0.023 eV.", "With the Fermi level at the valence-band top, the formation energy is 4.61 eV at a charge of +1. By these runs that charge is never stable, and in a larger cell the defect may not keep it.", "The chemical potentials rest on energies at 0 K in r²SCAN+rVV10, by our DFT code, of the elements, the host and any competing phases, each relaxed within its symmetry and searched for lower magnetic states in small cells. Those phases were picked from lists of known and predicted crystals by earlier calculations and learned potentials' estimates, so one may have been missed. Unmeasured cells that seem to be only the host with a little of the guest weren't counted."], "on HSE06": ["Our DFT code then relaxed the perfect cell and four of the defect's structures in HSE06, on the same lattice but without dispersion forces. The perfect cell's atoms hardly moved. The valence-band top is the perfect cell's highest level, moved by HSE06's step from its k-point to the true top, and the gap of 0.4 eV is HSE06's by our DFT code.", "At each structure's end our DFT code searched for a lower electronic state, with the net spin free. The atoms were held in that search, so it can miss a state that is lower only once they have moved. For the states that count it found none more than 0.03 eV lower.", "With r²SCAN+rVV10, VASP also relaxed the states that are stable or nearly so in a larger supercell, of 128 atoms whose images lie 17.2 Å apart, and corrected them likewise. That changed their energies by −0.11 eV at −1. In that cell they and the perfect crystal were last relaxed with four k-points in place of one, which by itself changed their energies by up to 0.01 eV. HSE06 wasn't run in that cell, and its energies at those charges are given the same changes. Any other charge takes the change of the nearest one that was repeated.", "As the Fermi level rises through the gap, the defect's charge goes from 0 to −1. (0/−1) is shallow: no deeper state of its hole was found, and a hydrogen-like model with a calculated band mass of 0.37 free-electron masses binds it by roughly 0.023 eV. No positive state was found to be stable in the gap.", "Counting from the valence-band top, the study from r²SCAN+rVV10's energies, in the same gap, has (0/−1) shallow, about 0.023 eV from the valence-band top by a hydrogen-like model.", "The defect's own relaxation in HSE06 gained 0.01 eV at +1, 0.01 eV at 0 and 0.01 eV at −1.", "These further numbers aren't settled. Another state at a charge of 0 isn't counted, since some of the charge is in a band. If it is counted, then by HSE06's own states, at +1, 0 and −1, (0/−1) lies 0.08 eV above the valence-band top. The energy of so spread a hole depends on the cell. At its one k-point, the perfect crystal's highest filled level lies 0.16 eV below the valence-band top, and the hole gains up to 0.09 eV by exchange with itself.", "A shallow level's depth isn't the hybrid's own, since the model takes the mass and permittivity that the study in r²SCAN used."], "on DD-RSH-CAM": ["Our DFT code then relaxed the perfect cell and four of the defect's structures in DD-RSH-CAM, on the same lattice but without dispersion forces. The perfect cell's atoms hardly moved. The valence-band top is the perfect cell's highest level, moved by DD-RSH-CAM's step from its k-point to the true top, and the gap of 0.5 eV is DD-RSH-CAM's by our DFT code. DD-RSH-CAM's share of exact exchange falls from 100% at short range to 8% at long range, which is the inverse of the crystal's electronic permittivity, and is half way between at 0.4 Å.", "At each structure's end our DFT code searched for a lower electronic state, with the net spin free. The atoms were held in that search, so it can miss a state that is lower only once they have moved. For the states that count it found none more than 0.03 eV lower.", "With r²SCAN+rVV10, VASP also relaxed the states that are stable or nearly so in a larger supercell, of 128 atoms whose images lie 17.2 Å apart, and corrected them likewise. That changed their energies by −0.11 eV at −1. In that cell they and the perfect crystal were last relaxed with four k-points in place of one, which by itself changed their energies by up to 0.01 eV. DD-RSH-CAM wasn't run in that cell, and its energies at those charges are given the same changes. Any other charge takes the change of the nearest one that was repeated.", "As the Fermi level rises through the gap, the defect's charge goes from 0 to −1. (0/−1) is shallow: no deeper state of its hole was found, and a hydrogen-like model with a calculated band mass of 0.37 free-electron masses binds it by roughly 0.023 eV. No positive state was found to be stable in the gap.", "Counting from the valence-band top, the study from r²SCAN+rVV10's energies, in HSE06's gap of 0.4 eV, has (0/−1) shallow, about 0.023 eV from the valence-band top by a hydrogen-like model.", "The defect's own relaxation in DD-RSH-CAM gained 0.01 eV at +1, 0.01 eV at 0 and 0.01 eV at −1.", "These further numbers aren't settled. Another state at a charge of 0 isn't counted, since some of the charge is in a band. If it is counted, then by DD-RSH-CAM's own states, at +1, 0 and −1, (0/−1) lies 0.15 eV above the valence-band top. The energy of so spread a hole depends on the cell. At its one k-point, the perfect crystal's highest filled level lies 0.14 eV below the valence-band top, and the hole gains up to 0.14 eV by exchange with itself.", "A shallow level's depth isn't the hybrid's own, since the model takes the mass and permittivity that the study in r²SCAN used."]}, "run_times": ["HSE06 single point, with a search for lower states, in our DFT code (54 atoms): 21 s on one H200.", "HSE06 relaxation, with a search for lower states, in our DFT code, 5 runs (54 atoms): 11 to 33 s each on one H200.", "HSE06 band edges of the host in our DFT code (2 atoms): 5 s on 16 vCPUs (AMD EPYC).", "DD-RSH-CAM single point, with a search for lower states, in our DFT code (54 atoms): 18 s on one H200.", "DD-RSH-CAM relaxation, with a search for lower states, in our DFT code, 5 runs (54 atoms): 12 to 24 s each on one H200.", "DD-RSH-CAM band edges of the host in our DFT code (2 atoms): 7 s on 16 vCPUs (AMD EPYC).", "HSE06 single point of a reference in our DFT code, 2 runs (2 to 4 atoms): 16 to 54 s each on 8 vCPUs (AMD EPYC).", "r²SCAN+rVV10 single point, with a search for lower states, in our DFT code, 2 runs (54 atoms): 37 to 46 s each on 8 vCPUs (AMD EPYC).", "r²SCAN+rVV10 single point of a reference in our DFT code, 2 runs (2 to 4 atoms): 4 to 8 s each on 8 vCPUs (AMD EPYC, Intel Xeon)."]}